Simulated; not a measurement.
{"formula": "BaCu2Ga", "space_group": "R-3m", "property": "relaxed structure and formation energy", "method": {"name": "r²SCAN", "program": "dft", "known_error": "On alloys and other crystals with few anions or none in our tests, it missed measured formation enthalpies by 0.05 eV per atom and volumes by 1.5% on average."}, "notes": ["A learned potential took the relaxation's first steps, and DFT finished it. No distortion of lower symmetry was looked for, except any that an order of spins or orbitals brings, so the crystal may be unstable against one.", "The hull is built from a list of measured and predicted phases of these elements, in the same method. Most of those were relaxed by a learned potential and then loosely by DFT, which in a few left the potential's cell as it was.", "In our tests the cohesive energies of 22 transition metals missed by 0.4 eV per atom on average, and a compound carries its elements' errors in proportion.", "The states at the Fermi level are averaged over about 0.1 eV.", "The formation energy is relative to bcc Ba, fcc Cu and α-Ga.", "Our list of phases has no other structure of this formula, so none was compared."], "values": {"formation_energy_eV_per_atom": -0.251, "energy_above_hull_meV_per_atom": 5, "cohesive_energy_eV_per_atom": 3.42, "band_gap_eV": 0.0, "states_at_fermi_level_per_eV_per_atom": 0.45, "unenhanced_sommerfeld_coefficient_mJ_per_K2_per_mol_of_atoms": 1.05, "density_g_per_cm3": 6.17, "volume_Å3_per_atom": 22.47, "magnetic_order": "none", "dimensions_of_bonding": 3, "is_polar": false, "nearest_neighbours_Å": {"Cu–Ga": 2.49, "Ba–Cu": 3.15}, "neighbours": {"Ba": "8 Cu (2 at 3.15 and 6 at 3.53 Å) and 6 Ga at 3.76 Å", "Cu": "3 Ga at 2.49 Å, 3 Cu at 2.55 Å and 4 Ba (1 at 3.15 and 3 at 3.53 Å)", "Ga": "6 Cu at 2.49 Å and 6 Ba at 3.76 Å"}, "lowest_mixture_of_other_formulas": [{"formula": "BaCuGa", "space_group": "P2_13", "share_of_atoms": 0.75, "formation_energy_eV_per_atom": -0.341, "structure_is_from": "Alexandria"}, {"formula": "Cu", "share_of_atoms": 0.25}], "energy_above_that_mixture_meV_per_atom": 5}, "structure": {"cell": {"a": 4.276, "c": 17.022}, "sites": [["Ba", "3a", 0, 0, 0], ["Cu", "6c", 0, 0, 0.1852], ["Ga", "3b", 0, 0, 0.5]], "relaxed_in": "r²SCAN", "before_relaxation": {"source": "a calculated one from the Materials Project", "space_group": "R-3m", "cell": {"a": 4.279, "c": 17.099}, "sites": [["Ba", "3a", 0, 0, 0], ["Cu", "6c", 0, 0, 0.1855], ["Ga", "3b", 0, 0, 0.5]]}}, "notes_on_the_results": {"notes": ["The relaxed crystal is itself among the listed phases, one from the Materials Project, and the Materials Project or the COD lists a sample in its space group.", "No lower state came from starting with parallel spins."]}, "run_times": {"relaxation_and_ground_state": ["r²SCAN single point, 4 runs (4 atoms): from 4 s (320 k-points, light settings) to 15 s (320 k-points, spin-polarised, light settings) on 4 vCPUs, summing to 38 s.", "r²SCAN relaxation (4 atoms, 500 k-points, 5 steps): 17 s on 4 vCPUs (AMD EPYC).", "r²SCAN relaxation (4 atoms, 2,560 k-points, 5 steps): 20 s on 16 vCPUs (AMD EPYC).", "r²SCAN single point with band energies (4 atoms, 675 k-points, bands at 264 k-points): 11 s on 4 vCPUs (AMD EPYC).", "Together these used 9.7 vCPU-minutes."]}}